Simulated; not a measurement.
{"formula": "Cs2BaHgSb2", "space_group": "Pmc2_1", "property": "electric field gradients and quadrupole couplings", "method": {"name": "r²SCAN+rVV10", "program": "dft", "known_error": "These runs use's own PAW data, which differ from the ground state's."}, "notes": ["The gradients are for atoms at rest. Vzz is the tensor's principal value of largest size. A coupling is the size of eQVzz/h, for the isotope's tabulated quadrupole moment Q (Stone, IAEA, INDC(NDS)-0833, 2021). A site's number counts its element's sites in the structure's order.", "Spin–orbit coupling is left out, which can move the gradients at and beside Hg and Sb. In our tests it moved some heavy elements' by next to nothing, and Bi's in Bi₂Se₃ by over half.", "We haven't compared a gradient at Hg with measurement, so the known error doesn't cover it.", "The remaining notes are on the crystal's structure and ground state.", "The ground state's two gaps alone don't show whether spin–orbit coupling has inverted the bands."], "caution": "Some of these results are doubtful; see the notes after them.", "structure": {"cell": {"a": 4.964, "b": 10.47, "c": 9.356}, "sites": [["Cs", "2a", 0, 0.166, 0], ["Cs", "2b", 0.5, 0.0797, 0.3173], ["Ba", "2a", 0, 0.4738, 0.3711], ["Hg", "2b", 0.5, 0.3301, 0.6406], ["Sb", "2a", 0, 0.1909, 0.6066], ["Sb", "2b", 0.5, 0.3992, 0.1098]], "relaxed_in": "r²SCAN+rVV10", "starting_structure": "a calculated one, made by putting other elements into a structure from the Materials Project or the Crystallography Open Database and relaxing it with the learned potential PET-OMat"}, "values": {"sites": {"Cs1": {"Vzz_1e21_V_per_m2": 6.58, "asymmetry": 0.98, "isotope": "133Cs", "quadrupole_coupling_size_MHz": 0.546, "highest_NQR_line_MHz": 0.105}, "Cs2": {"Vzz_1e21_V_per_m2": -8.29, "asymmetry": 0.87, "isotope": "133Cs", "quadrupole_coupling_size_MHz": 0.688, "highest_NQR_line_MHz": 0.135}, "Ba": {"Vzz_1e21_V_per_m2": 10.9, "asymmetry": 0.07, "isotope": "137Ba", "quadrupole_coupling_size_MHz": 62.1, "highest_NQR_line_MHz": 31.1}, "Hg": {"Vzz_1e21_V_per_m2": 47.3, "asymmetry": 0.07, "Vzz_axis": "along c", "isotope": "201Hg", "quadrupole_coupling_size_MHz": 443, "highest_NQR_line_MHz": 222}, "Sb1": {"Vzz_1e21_V_per_m2": -25.1, "asymmetry": 0.95, "isotope": "121Sb", "quadrupole_coupling_size_MHz": 329, "highest_NQR_line_MHz": 87.8}, "Sb2": {"Vzz_1e21_V_per_m2": 29.0, "asymmetry": 0.53, "isotope": "121Sb", "quadrupole_coupling_size_MHz": 381, "highest_NQR_line_MHz": 109}}}, "ground_state": {"method": "r²SCAN+rVV10", "program": "dft", "energy_above_hull_meV_per_atom": 26, "magnetic_order": "none"}, "notes_on_the_results": {"notes": ["Among the atoms of Hg, Vzz lies along 2 different directions.", "Where the asymmetry is near 1, Vzz's sign and axis say little.", "The remaining notes are on the crystal's structure and ground state.", "In r²SCAN+rVV10, a gap as narrow as this crystal's is often half the real one, or less."]}, "run_times": {"this_property": ["r²SCAN+rVV10 single point with electric field gradients (12 atoms, 84 k-points): 26 s on 4 vCPUs (Intel Xeon)."]}}